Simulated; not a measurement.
{"formula": "CoIn2Sn", "space_group": "Cmcm", "property": "Mössbauer parameters", "of": {"nucleus": "119Sn"}, "method": {"name": "r²SCAN", "program": "dft", "known_error": "In our tests its isomer shifts missed 27 measured ones by 0.12 mm/s on average, and its splittings were typically a quarter off, and too large for tin(II)."}, "notes": ["The parameters are for atoms at rest. Velocities are for the γ ray of 23.87 keV. The splitting has the sign of eQVzz, for the excited level's tabulated quadrupole moment Q of −132 mb (Stone, IAEA, INDC(NDS)-0833, 2021).", "The hyperfine field rests on the calculated magnetic order, leaves out its orbital and dipolar parts, and isn't given as a value. At Sb in Pd₂MnSb it was 15% too large (Phys. Rev. C 13, OSTI 7362589).", "The isomer shift is against CaSnO₃ or SnO₂, from the density at the nucleus by a straight line that is fitted to the measured shifts of 27 sites. How well it ranks similar crystals hasn't been tested.", "Spin–orbit coupling is left out, which can move the gradients at and beside In and Sn. In our tests it moved some heavy elements' by next to nothing, and Bi's in Bi₂Se₃ by over half.", "The gradients are those of the magnetic state, whose order, uneven filling of the orbitals or slight distortion can give a site a gradient or an asymmetry that the structure's symmetry forbids.", "Where the asymmetry is near 1, the signs and Vzz's axis say little.", "The remaining notes are on the crystal's structure and ground state.", "r²SCAN puts the magnetic metals Cr, Fe and Co too low in energy beside many of their compounds, so one that has been made can seem unstable, most of all where that element is among its competing phases. r²SCAN puts grey tin, the reference for Sn, about 0.1 eV per atom too far below white tin, the metal (against the real difference in Mehl et al., arXiv:2010.07168). So a metal's formation energy can be about 0.1 eV too high for each Sn atom, as our fit to measured intermetallics also finds, with a wide scatter. That changes its energy above the hull only where elemental Sn is a competing phase.", "r²SCAN can give a metal moments that are too large, or that the real one lacks, and can choose the wrong order."], "caution": "The crystal's structure or ground state is in some doubt; see the notes after the results.", "values": {"sites": {"Sn": {"isomer_shift_mm_per_s": 2.14, "quadrupole_splitting_mm_per_s": -2.79, "Vzz_1e21_V_per_m2": 29.5, "asymmetry": 0.95, "Vzz_axis": "along c", "contact_hyperfine_field_T": null}}}, "structure": {"cell": {"a": 3.137, "b": 8.956, "c": 12.473}, "sites": [["Co", "4c", 0, 0.1632, 0.25], ["In", "8f", 0, 0.3784, 0.5781], ["Sn", "4c", 0, 0.8849, 0.25]], "relaxed_in": "r²SCAN", "starting_structure": "a calculated one from the Alexandria database"}, "ground_state": {"method": "r²SCAN", "program": "dft", "energy_above_hull_meV_per_atom": 93, "magnetic_order": "ferromagnetic", "kind_of_order_is_decided_in_this_method": false}, "notes_on_the_results": {"notes": ["At Sn the calculation gives a contact hyperfine field of −2.3 T, counted as positive along the crystal's net spin moment.", "By Löwdin's projections, Sn's valence shell holds 1.45 s and 2.55 p electrons, of which the p orbital along the axis of Vzz holds 0.67 electrons, and the two across it 0.94 each on average. These counts move charge from anions to cations, so they compare only between sites with like neighbours, and to about 0.03 electron. In our tests such counts followed large changes of a gradient, but not always those of about 10%. In a few test crystals an s electron was worth about +3.6 mm/s of shift, and a p electron −0.4.", "The remaining notes are on the crystal's structure and ground state.", "The magnetic order is undecided, since the lowest states are too close to rank with confidence."]}, "run_times": {"this_property": ["r²SCAN single point with electric field gradients, 2 runs (8 atoms, spin-polarised): 88 s (1,200 k-points) and 2.5 min (2,352 k-points) on 16 vCPUs (Intel Xeon).", "r²SCAN single point (8 atoms, 640 k-points, spin-polarised): 61 s on 16 vCPUs (Intel Xeon).", "Together these used 80 vCPU-minutes."]}}